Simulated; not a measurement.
{"formula": "Ca3SiO", "space_group": "Pnma", "property": "point defect", "of": {"defect": "Ca vacancy", "site": ["Ca", "8d", 0.2366, 0.5177, 0.2634]}, "method": {"name": "r²SCAN supercell at one k-point, searched from several starting structures in PBEsol, corrected for its size, and set against HSE06's band edges", "program": "VASP 6.6.1, with our DFT code for the band edges and the permittivity, and pydefect 0.10.1 for the correction", "known_error": "This sort of defect wasn't checked systematically, but donors' levels deeper than 0.1 eV were 0.4 eV from measured ones on average, and anion vacancies' 0.6 eV; formation energies were 0.5 eV off for Schottky and Frenkel pairs, nearly all in halides, and a like calculation of neutral oxygen vacancies was 0.8 eV off."}, "caution": "Some of these results are doubtful; see the notes after them.", "values": {"stable_charges": null, "transition_levels": null, "formation_energy_with_fermi_level_at_valence_band_top_eV": null, "formation_energy_with_fermi_level_in_mid_gap_eV": null}, "structure": {"cell": {"a": 6.638, "b": 9.396, "c": 6.656}, "sites": [["Ca", "4c", -0.0016, 0.25, 0.035], ["Ca", "8d", 0.2366, 0.5177, 0.2634], ["Si", "4c", 0.0055, 0.25, 0.5009], ["O", "4a", 0, 0, 0]], "relaxed_in": "r²SCAN", "starting_structure": "a measured one from the Crystallography Open Database"}, "ground_state": {"method": "r²SCAN", "program": "our DFT code", "energy_above_hull_meV_per_atom": 0, "magnetic_order": "none"}, "notes_on_the_results": {"notes": ["Charges from +2 to −2 were calculated, in a supercell of 80 atoms whose images lie 13.3 Å apart. There, at one mean-value k-point, away from Γ, VASP relaxed 22 defect structures with PBEsol, and then, with r²SCAN, the best at each charge that the defect held. A relaxation stops, often at its first step in the second functional, once it is predicted to gain under 4 meV more in the first or 8 meV in the second, and that gain is counted. One that runs out of steps may have up to 50 meV left. The size correction (after Kumagai and Oba) uses a static permittivity of 28 to 32 by axis, from our DFT code's perturbation theory with r²SCAN. That functional gives this crystal a direct gap of only 0.33 eV, so the permittivity is a rough one, from a coarse k-mesh that avoids the points of high symmetry. Of two sites it is on the one that is lowest at a charge of −2, by 0.03 eV in PBEsol. Its other charges were started only there, and on another site its levels may differ.", "The band edges are HSE06's, by our DFT code, 0.6 eV apart. Aligned by the mean electrostatic potential, HSE06's valence-band top lies 0.17 eV below r²SCAN's, and its conduction-band bottom 0.11 eV above r²SCAN's, whose gap is 0.33 eV with the supercell's settings. Unless it is said below, a deep level stays put while those edges move, so its depth changes by that edge's shift.", "The defect's levels aren't settled, since at a charge of 0 the whole cell rearranged. Started from the same rearrangement, the perfect supercell gains nothing that matters in PBEsol, so the rearrangement is the defect's own, and reaches too far for this cell.", "The study goes on without counting those runs of the defect, so none of the numbers below is settled. As the Fermi level rises through the gap, the defect's charge goes from 0 to −1, then −2. (0/−1) isn't settled: at a charge of 0, a state that holds its hole may be missing. (−1/−2) is shallow: no deeper state of its hole was found, and a hydrogen-like model with a calculated band mass of 0.18 free-electron masses binds it by roughly 0.011 eV. It isn't known whether the defect can turn positive.", "At a charge of −2, its 2 nearest O (at first 2.36 Å away) move about 0.05 Å outwards.", "Formation energy, not settled: 1.00 eV with the Fermi level in mid-gap (1.60 eV or less at the valence-band top and 0.39 eV at the conduction-band bottom), under the conditions of growth that favour the defect most, with a chemical potential, counted from the element at 0 K, of −0.54 eV for Ca, in equilibrium with solid CaO from the Materials Project and solid CaSi from the Materials Project. Under the conditions that favour it least, it costs 0.54 eV more.", "At a charge of 0 at least one starting structure didn't settle, or rearranged the whole cell, and is left out. At a charge of 0 or above, the vacancy's holes can bond the anions around it in many ways. So further starting structures brought those anions together, or moved one towards the empty site. The most promising new structures, if any, were also relaxed in r²SCAN, and count where it finds them clearly lower. A still lower one isn't ruled out.", "The remaining notes are on the crystal's structure and ground state.", "In r²SCAN, a gap as narrow as this crystal's is often half the real one, or less."]}, "run_times": {"this_property": ["Our DFT code, r²SCAN single point (20 atoms, 24 k-points): 11 s on 4 vCPUs (AMD EPYC).", "Our DFT code, HSE06 single point (20 atoms, 32 k-points): 1.8 min on 16 vCPUs (AMD EPYC).", "Our DFT code, r²SCAN single point with band energies (20 atoms, 54 k-points, bands at 4 k-points): 20 s on 4 vCPUs (AMD EPYC).", "Our DFT code, r²SCAN DFPT permittivity and Born charges with their ground state (20 atoms, 24 k-points): 2.4 min on 16 vCPUs (AMD EPYC).", "Our DFT code, r²SCAN DFPT Γ-point phonons with their ground state (20 atoms, 24 k-points): 23 min on 16 vCPUs (AMD EPYC).", "pydefect, finite-size charge corrections, 17 runs: 1 to 3 s each on 4 vCPUs, summing to 36 s.", "Its runs, timed or not, include those on the perfect crystal, and any on an element, but not those behind its hull of competing phases."]}}